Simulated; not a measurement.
{"formula": "Y4ScIn2", "space_group": "R-3m", "property": "optical response and colour of a metal", "method": {"name": "r²SCAN", "program": "dft", "known_error": "In our tests on 21 metals, its reflectance near 633 nm missed the measured one by 4 percentage points in the median, but by 19 to 28 in copper, TiN and AuAl₂, and in an earlier test by 38 in VN."}, "notes": ["The spectrum is that of independent particles, without local fields or spin–orbit coupling. The free electrons' damping isn't calculated, but taken as 0.1 eV. The transitions between bands are smeared by 0.1 eV, and their lifetimes, which would smooth peaks and dips, are left out.", "A reflectance is a flat surface's at normal incidence, and the colour is that of its mirror reflection in daylight. They and ε are means over polarisations. The film is free-standing and has that mean ε, and the sunlight is AM1.5G. The sphere is far smaller than the wavelength, and a value for a range is a mean over photon energy. The dip is the lowest clear local minimum from 390 to 750 nm, and its place is only rough.", "These are the figures of the magnetic order that is given, and can change much with that order. The plasma energy and colour can be far off if the moments are false.", "The lowest plasmon is taken as the first energy at which ε₁ rises through zero with an ε₂ under 2, or under 5 if that zero is sharp. The strongest peak of energy loss can lie far higher. Over 8 eV ε₁ often grazes zero, so the plasmon can be many eV wide, and another zero could have counted. Its energy hasn't been tested against measurement.", "The remaining notes are on the crystal's structure and ground state.", "r²SCAN can give a metal moments that are too large, or that the real one lacks, and can choose the wrong order."], "structure": {"cell": {"a": 5.314, "c": 24.581}, "sites": [["Y", "6c", 0, 0, 0.1336], ["Y", "6c", 0, 0, 0.3968], ["Sc", "3a", 0, 0, 0], ["In", "6c", 0, 0, 0.2648]], "relaxed_in": "r²SCAN", "starting_structure": "a calculated one from the Alexandria database"}, "values": {"unscreened_plasma_energy_of_free_electrons_eV": 2.23, "least_unscreened_plasma_energy_over_polarisations_eV": 2.07, "polarisation_of_plasmon_and_onset": "along c", "lowest_plasmon_eV": 12.35, "interband_onset_eV": null, "reflectance_percent": {"450 nm": 40, "550 nm": 48, "633 nm": 50, "650 nm": 50}, "permittivity_at_633_nm": {"ε1": 0.83, "ε2": 17}, "dip_in_reflectance": {"wavelength_nm": 440, "reflectance_percent": 40}, "interband_ε2": {"0.5 eV": 37, "0.75 eV": 32, "1 eV": 23, "1.25 eV": 23, "1.5 eV": 21, "2 eV": 17, "3 eV": 11, "5 eV": 5.9}, "colour_CIELAB": {"L*": 75, "a*": 1, "b*": 8, "C*": 8}, "sunlight_absorbed_by_an_opaque_piece_percent": 50, "daylight_through_a_10_nm_film_percent": 32, "width_of_hyperbolic_range_eV": 0.0, "absorption_of_a_small_sphere_in_water_um2_per_um3": {"400 to 700 nm": 19, "700 to 1350 nm": 6.3}, "mean_interband_ε2_from_800_to_2500_nm": 27}, "ground_state": {"method": "r²SCAN", "program": "dft", "energy_above_hull_meV_per_atom": 94, "magnetic_order": "ferromagnetic"}, "notes_on_the_results": {"notes": ["The free electrons' plasma energy is 2.23 eV (2.1 across c and 2.5 along c). The plasmon is given for light polarised along c, where the crystal conducts best. That polarisation's ε₁ first rises through zero at 1.01 eV, but with an ε₂ of 22 that is too damped to count as a plasmon. The lowest zero that is sharp, or has little loss, is the plasmon at 12.35 eV.", "For light polarised along c, the ε₂ of the transitions between bands is already over 1 at 0.3 eV, the lowest energy that is looked at, so no onset is given. A clear window, in which it stays under 1 just above the plasmon, is looked for only where the plasmon lies under 5 eV.", "At 633 nm, depending on the polarisation, it reflects 53% across c and 45% along c, a contrast of 8 points.", "The absorption of a small sphere of it in water has no strong, clear peak between 0.5 and 5 eV, but rises to 88 μm² per μm³ by 5 eV. The sphere's plasmon needs ε₁ near −3.5 and a small ε₂.", "From 0.3 eV, the lowest energy that is looked at, to 1.01 eV, ε₁ is negative for one polarisation and positive for another, and that is the widest of several such stretches. But to count as hyperbolic it has to be larger in size than ε₂ in both, and no such range is 0.05 eV wide. Within that stretch it comes nearest at 0.43 eV, where ε is 11 + 44i across c and −12 + 47i along c."]}, "run_times": {"this_property": ["r²SCAN single point with independent-particle optics (7 atoms, 1,024 k-points, 124 bands, k·p interpolation between the k-points, spin-polarised): 50 s on 16 vCPUs (AMD EPYC)."]}}